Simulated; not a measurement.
{"formula": "FeInCr2O8", "space_group": "C2/m", "property": "orbital make-up of the electronic states", "method": {"name": "r²SCAN+U (U = 2.5 eV on Fe and 1 eV on Cr), with Löwdin's projections of the states", "program": "our DFT code", "known_error": "In our tests on eleven compounds of Cr to Ni, VASP's U, which acts on other orbitals than our DFT code's, gave the d states 1 to 9 points more of the valence edge, in one made the lowest empty state another band's, and moved the d states' centre up by up to 0.4 eV and the anion's p down by up to 0.6 in the five where those were compared, while another choice of orbitals often changes a share by 10 to 60% of itself."}, "notes": ["Our DFT code projects the states on free atoms' orbitals, made orthogonal by Löwdin's method, and our own script averages over energy, so counts and shares are approximate.", "A shell's centre is the mean energy of the middle 80% of its filled states, over all its element's atoms, and its marks are the means around their 10% and 90% points. Its count includes its share of the bonds, so a formally empty shell has one too.", "What a shell has below the lowest energy that is counted, as in the 2s bands of N, O and F, is left out, so its count can be short.", "Energies are from the valence-band top, and states are counted down to −12 eV, or −17 for In 5s. A shell may have gaps between its marks, so its centre is a mean and needn't be a level. Weight in a distant band can pull a mark far out, and the centre too.", "The U lowers the filled states of the shell that it acts on and raises the empty ones, so these figures depend on its size.", "The shares of the highest filled and the lowest empty state are means over any states that are degenerate with them. Those within 0.3 eV can differ, since a flatter band nearby can outweigh that state.", "The rest of the states lies in shells that aren't named, such as most elements' outer s, or in no orbital, as between the atoms. Most metals' empty p shells aren't projected on, so their neighbours' counts and shares take in part of that weight.", "These states are calculated without spin–orbit coupling, which would split In 5p.", "The remaining notes are on the crystal's structure and ground state.", "In our tests on oxides, the gap in r²SCAN with a U missed measured ones by 0.5 eV on average, and was about as often too wide as too narrow.", "r²SCAN+U can choose the wrong magnetic order, or give one to a crystal that really has none."], "caution": "The crystal's structure or ground state is in some doubt; see the notes after the results.", "structure": {"cell": {"a": 8.377, "b": 5.595, "c": 6.502, "beta": 90.92}, "sites": [["Fe", "2a", 0, 0, 0], ["In", "2c", 0, 0, 0.5], ["Cr", "4i", 0.358, 0, 0.2459], ["O", "4i", 0.2293, 0, 0.0508], ["O", "4i", 0.2519, 0, 0.4576], ["O", "8j", 0.0271, 0.2423, 0.7618]], "relaxed_in": "r²SCAN+U (U = 2.5 eV on Fe and 1 eV on Cr)", "starting_structure": "a calculated one from the Open Quantum Materials Database"}, "values": {"filled_shells": {"Fe 3d": {"electrons_per_atom": 5.7, "centre_eV": -6.63, "lower_mark_eV": -8.1, "upper_mark_eV": -2.5}, "In 5s": {"electrons_per_atom": 0.5, "centre_eV": -7.07, "lower_mark_eV": -7.9, "upper_mark_eV": -3.7}, "In 5p": {"electrons_per_atom": 0.6, "centre_eV": -5.64, "lower_mark_eV": -6.9, "upper_mark_eV": -3.2}, "Cr 3d": {"electrons_per_atom": 3.9, "centre_eV": -5.05, "lower_mark_eV": -6.8, "upper_mark_eV": -1.4}, "O 2p": {"electrons_per_atom": 4.8, "centre_eV": -4.37, "lower_mark_eV": -6.7, "upper_mark_eV": -2.5}}, "shares_within_0.3_eV_of_the_valence_band_top_percent": {"Cr 3d": 44, "O 2p": 40, "Fe 3d": 11, "In 5s": 1, "In 5p": 1, "the rest": 4}, "shares_within_0.3_eV_of_the_conduction_band_bottom_percent": {"Cr 3d": 48, "O 2p": 38, "Fe 3d": 8, "In 5p": 1, "In 5s": 1, "the rest": 4}, "shares_of_the_highest_filled_state_percent": {"O 2p": 45, "Cr 3d": 43, "Fe 3d": 7, "In 5s": 1, "the rest": 3}, "shares_of_the_lowest_empty_state_percent": {"Cr 3d": 46, "O 2p": 34, "Fe 3d": 14, "In 5p": 2, "the rest": 3}, "other_spins_edge_below_the_valence_band_top_eV": 1.76, "other_spins_edge_above_the_conduction_band_bottom_eV": 1.2, "top_and_bottom_have_opposite_spins": false}, "ground_state": {"method": "r²SCAN+U", "program": "our DFT code", "energy_above_hull_meV_per_atom": 88, "magnetic_order": "ferrimagnetic", "kind_of_order_is_decided_in_this_method": false}, "notes_on_the_results": {"notes": ["The remaining notes are on the crystal's structure and ground state.", "The magnetic order is undecided, since the lowest states are too close to rank with confidence.", "In its magnetic order, a distortion shifts atoms by up to 0.01 Å, which is averaged out in the structure that is given.", "The electrons with a U may settle in several states, and this is the lowest that a search found in this cell."]}, "run_times": {"this_property": ["Our DFT code, r²SCAN+U single point with density of states (12 atoms, 384 k-points, 1,296-point k-mesh for the density of states, spin-polarised): 2.7 min on 16 vCPUs (Intel Xeon)."]}}